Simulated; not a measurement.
{"formula": "ZnCr2O4", "space_group": "Fd-3m", "property": "the electronic and static permittivities, Born charges and optical vibrations at Γ", "method": {"name": "the dielectric response, starting from the crystal as relaxed in B3LYP", "program": "our DFT code", "run_in": "B3LYP", "as_run": ["Our DFT code calculated the response to a field and the vibrations at Γ by perturbation theory in B3LYP, for the relaxed crystal, in its magnetic order and averaged over that order's domains. The force constants come from a coarser k-mesh than usual, on which soft polar vibrations come out too soft."], "by_quantity": ["birefringence: B3LYP, of the electrons alone, at long wavelengths; in size", "refractive index: B3LYP, of the electrons alone, at long wavelengths"], "in_general": "Perturbation theory gives the electronic permittivity and, except in most magnets, the Born charges. Where it can't take the ground state's functional, another stands in. Harmonic vibrations give the ions' part. Against measurements, r²SCAN's electronic permittivity was typically 5% off (HSE06's 2%), at worst 31% high or 66% low, and the top frequency 3%. Across 120 crystals, r²SCAN's static permittivity was typically 4% off below 20, and 21% above. Our DFT code gives the electrons' response and force constants. A repeat uses VASP. Our own scripts take slopes where runs give only forces or Berry phases, impose symmetry and sum rules, find the modes, and apply Gonze and Lee's formulas."}, "notes": ["Our DFT code calculated the response to a field and the vibrations at Γ by perturbation theory in B3LYP, for the relaxed crystal, in its magnetic order and averaged over that order's domains. The force constants come from a coarser k-mesh than usual, on which soft polar vibrations come out too soft."], "structure": {"origin_choice": 2, "cell": {"a": 8.395}, "sites": [["Zn", "8a", 0.125, 0.125, 0.125], ["Cr", "16d", 0.5, 0.5, 0.5], ["O", "32e", 0.2619, 0.2619, 0.2619]], "relaxed_in": "B3LYP", "starting_structure": "a measured one from the Crystallography Open Database"}, "values": {"electronic_permittivity": 4.47, "static_permittivity": 9.7, "refractive_index": 2.114, "birefringence": 0, "lowest_optical_vibration_at_Γ_in_cm⁻¹": 183, "highest_vibration_at_Γ_without_the_longitudinal_shift_in_cm⁻¹": 682, "highest_vibration_at_Γ_with_the_longitudinal_shift_in_cm⁻¹": 700}, "notes_on_the_results": {"notes": ["Electronic permittivity ε∞, with the ions held: 4.47. Well below the gap and above the vibrations, the mean gives a refractive index of 2.114.", "Born charges in e, as means over directions: Zn +2.35, Cr +3.03 (principal values +2.42, +2.42 and +4.24), O −2.10.", "Static permittivity, with the ions free and the cell held: 9.69. Of the 5.22 that the ions add to the mean, 3.32 comes from the vibration at 470 cm⁻¹ (kinetic energy 68% O and 31% Cr), 0.75 from that at 186 cm⁻¹ (59% Zn, 29% Cr and 12% O) and 0.62 from that at 588 cm⁻¹ (76% O and 23% Cr). The polar vibrations' mean frequency, weighted by what each adds and taken over inverse squares, is 351 cm⁻¹.", "Optical vibrations at Γ, without the longitudinal shift, in cm⁻¹: 183 (×3), 186* (×3), 212 (×3), 305 (×2), 360* (×3), 423 (×3), 444 (×3), 446 (×2), 460, 470* (×3), 488 (×2), 492 (×3), 588* (×3), 601 (×3), 643, 682. Those marked * are infrared-active. The lowest one's kinetic energy is 96% Zn, and the highest one's 100% O. With the field that a long polar wave brings, the highest frequency in any direction is 700 cm⁻¹, and that vibration's kinetic energy is 71% O and 27% Cr."]}, "run_times": {"this_calculation": ["Our DFT code, B3LYP DFPT Γ-point phonons with their ground state (28 atoms, 18 k-points, spin-polarised): 29 min on 32 vCPUs (AMD EPYC).", "Our DFT code, B3LYP single point (28 atoms, 3×3×3 k-mesh, spin-polarised): 6.0 min on 16 vCPUs (Intel Xeon).", "Our DFT code, B3LYP DFPT permittivity and Born charges with their ground state (28 atoms, 3×3×3 k-mesh, spin-polarised): 14 min on 32 vCPUs (Intel Xeon).", "Together these used 25 vCPU-hours."]}}